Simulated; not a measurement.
{"formula": "V8Ga", "space_group": "I4/mmm", "property": "Bader charges", "method": {"name": "r²SCAN, with Bader's analysis of the density", "program": "our DFT code", "known_error": "In our tests on over 100 crystals, our DFT code's and VASP's mean charges of an element differed by 0.01 e in the median, and by about 0.3 e at most, in perchlorates, where our DFT code's match a calculation with all the electrons."}, "notes": ["A Bader charge is not an oxidation state: in a salt it's usually smaller, and in an alloy it also counts how the atoms share the space.", "Our own script averages the atoms' charges, and gives any maximum of the density on a bond between two like atoms of a non-metal or metalloid to those atoms.", "Electrons between the atoms, as in an electride, count as an atom's unless the density has a maximum there."], "caution": "The crystal's structure or ground state is in some doubt; see the notes after the results.", "structure": {"cell": {"a": 8.929, "c": 3.059}, "sites": [["V", "8h", 0.3297, 0.3297, 0], ["V", "8i", 0.3357, 0, 0], ["Ga", "2a", 0, 0, 0]], "relaxed_in": "r²SCAN", "starting_structure": "a calculated one from the Alexandria database"}, "values": {"mean_charges_e": {"V": 0.13, "Ga": -1.02}, "mean_basin_volumes_Å3": {"V": 13.1, "Ga": 17.5}}, "ground_state": {"method": "r²SCAN", "program": "our DFT code", "energy_above_hull_meV_per_atom": 34, "magnetic_order": "antiferromagnetic"}, "notes_on_the_results": {"notes": ["The remaining notes are on the crystal's structure and ground state.", "DFT often gives a metal weak moments that the real one lacks, so this one's may not be real.", "In its magnetic order, a distortion strains the crystal by up to 0.7% and shifts atoms by up to 0.01 Å, which is averaged out in the structure that is given."]}, "run_times": {"this_property": ["Our DFT code, r²SCAN single point with Bader charges (18 atoms, 384 k-points, spin-polarised): 2.9 min on 16 vCPUs (AMD EPYC)."]}}